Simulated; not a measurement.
{"formula": "Rb2Cu2Mo3O12", "space_group": "C2/c", "property": "orbital make-up of the electronic states", "method": {"name": "r²SCAN+U (U = 3 eV on Cu and 2.7 eV on Mo), with Löwdin's projections of the states", "program": "our DFT code", "known_error": "In our tests on eleven compounds of Cr to Ni, VASP's U, which acts on other orbitals than our DFT code's, gave the d states 1 to 9 points more of the valence edge, in one made the lowest empty state another band's, and moved the d states' centre up by up to 0.4 eV and the anion's p down by up to 0.6 in the five where those were compared, while another choice of orbitals often changes a share by 10 to 60% of itself."}, "notes": ["Our DFT code projects the states on free atoms' orbitals, made orthogonal by Löwdin's method, and our own script averages over energy, so counts and shares are approximate.", "A shell's centre is the mean energy of the middle 80% of its filled states, over all its element's atoms, and its marks are the means around their 10% and 90% points. Its count includes its share of the bonds, so a formally empty shell has one too.", "What a shell has below the lowest energy that is counted, as in the 2s bands of N, O and F, is left out, so its count can be short.", "Energies are from the valence-band top, and states are counted down to −12 eV, or −17 for Rb 4p. A shell may have gaps between its marks, so its centre is a mean and needn't be a level. Weight in a distant band can pull a mark far out, and the centre too.", "The U lowers the filled states of the shell that it acts on and raises the empty ones, so these figures depend on its size.", "The shares of the highest filled and the lowest empty state are means over any states that are degenerate with them. Those within 0.3 eV can differ, since a flatter band nearby can outweigh that state.", "The rest of the states lies in shells that aren't named, such as most elements' outer s, or in no orbital, as between the atoms. Most metals' empty p shells aren't projected on, so their neighbours' counts and shares take in part of that weight.", "These states are calculated without spin–orbit coupling, which would split Rb 4p.", "The remaining notes are on the crystal's structure and ground state.", "In our tests on ten oxides and oxychlorides of divalent Cu, the gap in r²SCAN with a U missed measured ones by 0.4 eV on average, and was from 1.0 too narrow to 0.4 too wide.", "r²SCAN+U can choose the wrong magnetic order, or give one to a crystal that really has none."], "caution": "The crystal's structure or ground state is in some doubt; see the notes after the results.", "structure": {"cell": {"a": 28.11, "b": 5.094, "c": 19.339, "beta": 107.32}, "sites": [["Rb", "4c", 0.25, 0.25, 0], ["Rb", "4e", 0, 0.2109, 0.25], ["Rb", "8f", 0.1832, 0.3086, 0.2779], ["Cu", "8f", 0.0764, 0.2323, 0.4542], ["Cu", "8f", 0.0984, 0.2679, 0.0483], ["Mo", "8f", 0.0157, 0.2349, 0.5741], ["Mo", "8f", 0.1128, 0.268, 0.8669], ["Mo", "8f", 0.1816, 0.2493, 0.6119], ["O", "8f", 0.0055, 0.4536, 0.8745], ["O", "8f", 0.0414, 0.0625, 0.984], ["O", "8f", 0.0533, 0.4305, 0.5283], ["O", "8f", 0.052, 0.0132, 0.6332], ["O", "8f", 0.0817, 0.0388, 0.3717], ["O", "8f", 0.084, 0.4298, 0.787], ["O", "8f", 0.1166, 0.4713, 0.9458], ["O", "8f", 0.1393, 0.0311, 0.5486], ["O", "8f", 0.1504, 0.4479, 0.1193], ["O", "8f", 0.1734, 0.2037, 0.8659], ["O", "8f", 0.2043, 0.1211, 0.6987], ["O", "8f", 0.2329, 0.3017, 0.5811]], "relaxed_in": "r²SCAN+U (U = 3 eV on Cu and 2.7 eV on Mo)", "starting_structure": "a calculated one from the Materials Project"}, "values": {"filled_shells": {"Rb 4p": {"electrons_per_atom": 6.0, "centre_eV": -8.29, "lower_mark_eV": -8.4, "upper_mark_eV": -8.0}, "Cu 3d": {"electrons_per_atom": 9.1, "centre_eV": -3.09, "lower_mark_eV": -5.3, "upper_mark_eV": -1.0}, "Mo 4d": {"electrons_per_atom": 3.4, "centre_eV": -3.67, "lower_mark_eV": -5.2, "upper_mark_eV": -2.4}, "O 2p": {"electrons_per_atom": 4.8, "centre_eV": -2.2, "lower_mark_eV": -4.8, "upper_mark_eV": -0.5}}, "shares_within_0.3_eV_of_the_valence_band_top_percent": {"O 2p": 76, "Cu 3d": 19, "Mo 4d": 1, "the rest": 3}, "shares_within_0.3_eV_of_the_conduction_band_bottom_percent": {"Cu 3d": 61, "O 2p": 23, "Mo 4d": 10, "the rest": 6}, "shares_of_the_highest_filled_state_percent": {"O 2p": 75, "Cu 3d": 20, "Mo 4d": 2, "the rest": 3}, "shares_of_the_lowest_empty_state_percent": {"Cu 3d": 62, "O 2p": 22, "Mo 4d": 11, "the rest": 6}}, "ground_state": {"method": "r²SCAN+U", "program": "our DFT code", "energy_above_hull_meV_per_atom": 13, "magnetic_order": "antiferromagnetic", "kind_of_order_is_decided_in_this_method": false}, "notes_on_the_results": {"notes": ["The highest energy at which Rb 4p holds most of the states is −7.91 eV, and the next band begins 1.70 eV above that.", "The remaining notes are on the crystal's structure and ground state.", "The magnetic order is undecided, since the lowest states are too close to rank with confidence.", "The gap depends on the order: in r²SCAN+U and on the same k-points, another state, with a net moment of 1.0 μB per formula unit, has a gap that is 0.10 eV narrower.", "The electrons with a U may settle in several states, and this is the lowest that a search found in this cell."]}, "run_times": {"this_property": ["Our DFT code, r²SCAN+U single point with density of states (76 atoms, 75 k-points, 363-point k-mesh for the density of states, spin-polarised): 65 min on 32 vCPUs (Intel Xeon)."]}}